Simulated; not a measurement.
{"formula": "CaGa2As2", "space_group": "P2/m", "property": "orbital make-up of the electronic states", "method": {"name": "r²SCAN, with Löwdin's projections of the states", "program": "our DFT code", "known_error": "In our tests on 61 crystals, our DFT code and VASP agreed within 0.05 eV on a centre and 1 point on a share nine times in ten, but another choice of orbitals often changes a share by 10 to 60% of itself, and typically moves a centre by 0.1 eV, or by 0.3 for an early metal's d and 0.7 for a metal's p."}, "notes": ["Our DFT code projects the states on free atoms' orbitals, made orthogonal by Löwdin's method, and our own script averages over energy, so counts and shares are approximate.", "A shell's centre is the mean energy of the middle 80% of its filled states, over all its element's atoms, and its marks are the means around their 10% and 90% points. Its count includes its share of the bonds, so a formally empty shell has one too.", "Energies are from the valence-band top, and states are counted down to −17 eV. A shell may have gaps between its marks, so its centre is a mean and needn't be a level. Weight in a distant band can pull a mark far out, and the centre too.", "The shares of the highest filled and the lowest empty state are means over any states that are degenerate with them. Those within 0.3 eV can differ, since a flatter band nearby can outweigh that state.", "The rest of the states lies in shells that aren't named, such as most elements' outer s, or in no orbital, as between the atoms. Most metals' empty p shells aren't projected on, so their neighbours' counts and shares take in part of that weight.", "The empty d shell of Ca is projected on for the shares, and not for the counts.", "The d shell of Ca is wide enough to take in part of the neighbours' states, so its weight in the filled states can be too high."], "caution": "The crystal's structure or ground state is in some doubt; see the notes after the results.", "structure": {"cell": {"a": 9.377, "b": 3.984, "c": 12.282, "beta": 95.42}, "sites": [["Ca", "1a", 0, 0, 0], ["Ca", "1g", 0.5, 0, 0.5], ["Ca", "2n", 0.2041, 0.5, 0.2739], ["Ga", "2m", 0.1095, 0, 0.5618], ["Ga", "2m", 0.3969, 0, 0.0544], ["Ga", "2n", 0.1899, 0.5, 0.8229], ["Ga", "2n", 0.3942, 0.5, 0.7171], ["As", "2m", 0.0403, 0, 0.7568], ["As", "2m", 0.4435, 0, 0.2585], ["As", "2n", 0.2343, 0.5, 0.0263], ["As", "2n", 0.2644, 0.5, 0.5269]], "relaxed_in": "r²SCAN", "starting_structure": "a guess, made by putting other elements into another crystal's structure, and relaxing or resizing it with learned potentials"}, "values": {"filled_shells": {"Ga 4s": {"electrons_per_atom": 1.1, "centre_eV": -6.9, "lower_mark_eV": -11.9, "upper_mark_eV": -2.9}, "Ga 4p": {"electrons_per_atom": 1.9, "centre_eV": null, "lower_mark_eV": null, "upper_mark_eV": -1.3}, "As 4s": {"electrons_per_atom": 1.5, "centre_eV": -11.13, "lower_mark_eV": -12.4, "upper_mark_eV": -6.7}, "As 4p": {"electrons_per_atom": 4.1, "centre_eV": -3.05, "lower_mark_eV": -6.3, "upper_mark_eV": -1.3}}, "shares_within_0.3_eV_of_the_valence_band_top_percent": {"As 4p": 59, "Ga 4p": 20, "Ga 4s": 9, "Ca 3d": 7, "As 4s": 1, "the rest": 4}, "shares_within_0.3_eV_of_the_conduction_band_bottom_percent": {"Ca 3d": 31, "Ga 4s": 21, "Ga 4p": 14, "As 4p": 14, "As 4s": 5, "the rest": 15}, "shares_of_the_highest_filled_state_percent": {"As 4p": 59, "Ga 4p": 21, "Ga 4s": 11, "Ca 3d": 3, "As 4s": 1, "the rest": 4}, "shares_of_the_lowest_empty_state_percent": {"Ga 4s": 38, "As 4s": 15, "As 4p": 13, "Ca 3d": 7, "Ga 4p": 7, "the rest": 21}}, "ground_state": {"method": "r²SCAN", "program": "our DFT code", "energy_above_hull_meV_per_atom": 8, "magnetic_order": "none"}, "notes_on_the_results": {"notes": ["Part of Ga 4p lies far down, among the s bands, which pull its lower mark down to −11.5 eV, and can pull its centre too, which comes out at −4.55 eV, so neither is given as a value.", "The remaining notes are on the crystal's structure and ground state.", "The crystal lies 8 meV per atom above another structure of this formula, one built by analogy with a form of CaGa₂P₂, in space group P6_3/mmc.", "Another structure of this formula, one from the Materials Project in space group R-3m, lies 6 meV per atom below the crystal.", "At its size, the gap in r²SCAN is typically 20 to 40% too narrow, by our tests, and can be under half the real one."]}, "run_times": {"this_property": ["Our DFT code, r²SCAN single point with density of states, 2 runs (20 atoms, 63 k-points, 420-point k-mesh for the density of states): 51 to 69 s each on 16 vCPUs (AMD EPYC).", "Of these, the runs added for the analysis of the shells (methods run: r²SCAN) used 14 vCPU-minutes.", "Of these, the runs added for the analysis of the band edges (methods run: r²SCAN) used 18 vCPU-minutes.", "A calculation may also rest on runs that weren't added for it."]}}